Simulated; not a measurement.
{"material": "amorphous SiO₂/largely crystalline HfO₂ with an oxide layer of Te", "family": "dipole layers between amorphous silica and largely crystalline hafnia", "design": {"dopant": "Te", "codopant": null, "share": 50}, "added_cations_1e14_per_cm2": {"Te": 7.26}, "method": "Learned potentials made this structure. NEP89 quenched the two films, and PET-MAD relaxed them, and then, with every mass set to 25 u, melted the middle of the stack at 5000 K, held it at 3200 K for 4.5 ps, cooled it to 1400 K in 9 ps and then to 100 K, and relaxed it. r²SCAN at 500 eV (PAW, Γ point, dipole correction) then relaxed it for up to 12 steps, towards 0.12 eV/Å. Atoms tagged 0 stayed where the potentials put them, and those tagged 2 moved as one body. The undoped stacks' and crystalline oxides' values were calculated beforehand in the DFT code, with the same PAW files. A threshold shift is the vacuum step of a blank, which is the same stack with a layer of HfO₂, less this stack's.", "check_against_measurements": "This method missed its check: for six elements, differences between mean shifts were 0.32 V off, where 0.25 was allowed and predicting no change gives 0.44. That supports a large change's direction, and not its size. The other quantities are unchecked. No measured shift was compared for Te.", "limits": "There is no silicon channel, gate metal or fixed charge, and the layer was put at the interface by hand. The potentials have no explicit long-range electrostatics. PET-MAD's energies favour large dipoles more than r²SCAN's do, so it probably exaggerates differences between layers. The slab's free faces can set its gap. The melt's height is fixed by an assumed volume for each oxide, which the added thickness mostly repeats.", "note": "This is one small glass. Its step scatters from glass to glass by 0.6 to 1.2 V, depending on the layer, so only the mean of many is a prediction. A state's shares are as the DFT code divides it among the atoms, and another division would give other shares.", "zero_of_the_shifts": "The blank only adds HfO₂ to HfO₂, which should shift nothing, yet its vacuum step lies 0.26 ± 0.05 V from that of the stack with no layer, for an unknown cause. So the zero of these shifts is unsure by about that much, and those from the blank were mostly more negative than the measured ones.", "threshold_shift_of_all_cells_V": {"mean": -0.907, "standard_error": 0.072, "cells": 128, "mean_from_the_stack_with_no_layer": -0.642}, "r2SCAN": {"vacuum_step_hafnia_less_silica_eV": 0.227, "slab_gap_eV": 2.624, "highest_filled_state_shares": {"O": 0.8, "Si": 0.0, "Hf": 0.04, "Te": 0.15}, "lowest_empty_state_shares": {"O": 0.44, "Si": 0.02, "Hf": 0.01, "Te": 0.53}, "threshold_shift_V": -1.835, "largest_force_left_eV_per_angstrom": 0.274, "dopants": {"Te": {"effective_coordination_number": 3.3, "oxygen_bond_angstrom": 1.927, "share_of_its_oxygens_on_Si": 0.21, "share_of_its_oxygens_on_Hf": 0.58}}, "Si_O_Si_bridges": 45, "oxygens_on_one_Si": 6, "O_O_bonds": 0}, "structure_from_the_learned_potentials": {"cell_angstrom": [10.5, 10.5, 30.0], "elements": "O O O Si O Si O Si O O O Si Si O Si O Si O O Si O O O Si Si O O O Si Si O Si O Si O Si O Si O Si O O Si O Si O O O O Si O O O O O O O O O O Si O Si O Si O O O O O Si O Hf Hf O Hf O O O O O O Hf O Hf Hf O Hf O Hf O O O O O Hf Hf Hf O O Hf O Hf O O O O Hf Hf O O O Hf O O O Hf O O Hf O O O Hf O O O O O O Hf O Hf O O O Hf O O Hf O O Hf O O O Te Te Te O O O O Te O O O Te O O Te O O O O Te O Te", "tags": "111010011010001111101001000000111001010101100100101101010011110010001110222112122122121111221112111212121121212122121122212221212111212212121221111111111111111111111111", "positions_angstrom": [[2.352, 5.792, 9.858], [3.475, 1.639, 11.571], [4.657, 0.157, 9.82], [3.048, 6.274, 8.477], [5.506, 5.42, 9.373], [3.704, 4.766, 6.012], [3.866, 1.414, 7.522], [3.478, 0.134, 10.926], [1.249, 6.021, 12.259], [5.513, 8.206, 5.397], [6.389, 5.442, 11.775], [8.765, 9.824, 6.33], [5.03, 0.634, 8.339], [2.208, 0.648, 5.573], [3.889, 8.175, 12.84], [1.243, 9.655, 15.37], [5.591, 6.999, 9.001], [8.075, 9.805, 11.522], [8.478, 1.434, 9.872], [8.962, 6.721, 6.521], [5.481, 7.768, 12.976], [8.94, 5.704, 7.801], [10.147, 10.12, 5.485], [2.654, 5.798, 11.43], [7.987, 1.631, 8.316], [7.657, 6.452, 5.55], [0.04, 3.918, 8.958], [5.44, 9.821, 7.448], [5.764, 9.775, 5.84], [8.961, 4.293, 8.597], [3.744, 9.623, 12.143], [8.488, 8.935, 12.841], [0.755, 1.504, 9.0], [3.611, 1.467, 5.922], [2.461, 5.691, 5.409], [6.383, 7.065, 11.834], [8.666, 0.412, 7.52], [0.232, 2.042, 12.611], [1.766, 6.825, 7.656], [0.941, 10.401, 9.082], [6.324, 6.992, 7.594], [7.892, 4.346, 9.881], [3.726, 3.108, 10.922], [6.371, 1.542, 8.389], [6.106, 6.777, 5.989], [9.611, 2.91, 13.444], [8.414, 3.063, 7.667], [5.112, 5.533, 5.586], [2.152, 10.146, 10.128], [1.471, 6.856, 6.047], [6.244, 7.687, 10.321], [10.088, 9.793, 9.777], [4.819, 0.511, 5.245], [5.088, 4.632, 16.904], [8.879, 8.308, 6.926], [5.347, 3.245, 10.634], [3.632, 4.993, 7.632], [3.628, 3.132, 5.599], [3.567, 7.081, 11.652], [0.737, 2.945, 11.338], [9.14, 0.229, 10.718], [7.872, 7.458, 12.379], [1.202, 9.896, 5.992], [1.726, 8.403, 5.512], [6.338, 4.526, 10.416], [1.096, 9.805, 7.596], [4.09, 7.516, 8.675], [7.354, 10.024, 5.513], [1.344, 1.519, 13.657], [2.675, 3.161, 9.659], [1.059, 2.906, 9.734], [10.402, 6.494, 5.779], [4.202, 9.365, 24.321], [9.458, 9.36, 24.333], [5.348, 0.612, 24.755], [3.472, 9.462, 20.627], [1.883, 4.217, 21.121], [0.422, 2.36, 22.936], [5.605, 7.463, 17.205], [5.674, 5.864, 22.936], [5.344, 4.115, 24.75], [7.319, 7.62, 20.864], [4.198, 5.861, 24.32], [8.204, 2.36, 22.75], [5.439, 3.895, 18.757], [1.539, 0.612, 23.218], [6.728, 10.264, 16.476], [1.64, 7.704, 15.572], [2.381, 1.769, 16.095], [8.25, 5.658, 20.532], [0.425, 9.362, 22.938], [8.199, 5.864, 22.749], [1.757, 0.483, 21.08], [9.39, 3.823, 20.328], [4.276, 3.869, 20.453], [1.534, 7.611, 23.214], [9.268, 5.957, 17.042], [3.047, 2.266, 20.638], [8.019, 9.56, 14.22], [2.908, 0.617, 24.694], [0.602, 0.402, 19.398], [0.101, 7.606, 24.748], [3.5, 5.82, 20.701], [5.344, 7.612, 24.751], [2.105, 6.021, 19.172], [6.969, 4.178, 21.075], [8.162, 0.612, 24.711], [5.823, 7.76, 19.202], [4.199, 2.361, 24.323], [3.038, 6.672, 16.552], [2.947, 5.858, 22.731], [0.266, 7.527, 17.627], [1.535, 4.11, 23.216], [2.953, 9.373, 22.733], [1.383, 2.34, 19.329], [5.679, 9.365, 22.941], [7.918, 2.357, 20.54], [4.763, 9.355, 19.075], [2.904, 4.113, 24.689], [9.456, 2.358, 24.333], [0.419, 5.859, 22.933], [7.91, 5.8, 18.579], [8.159, 7.612, 24.706], [6.79, 4.112, 23.232], [0.101, 4.109, 24.75], [4.448, 7.643, 20.894], [2.952, 2.36, 22.732], [4.004, 2.368, 18.376], [2.905, 7.614, 24.683], [7.037, 0.551, 21.113], [8.253, 9.545, 20.62], [5.143, 5.842, 19.369], [9.453, 5.858, 24.332], [10.207, 6.238, 20.085], [8.158, 4.111, 24.706], [8.208, 9.37, 22.75], [0.637, 4.247, 19.477], [0.105, 0.609, 24.753], [1.863, 7.64, 21.098], [6.794, 0.613, 23.235], [4.259, 0.772, 20.782], [5.678, 2.362, 22.942], [6.789, 7.613, 23.233], [10.025, 0.762, 11.95], [8.789, 4.628, 15.546], [4.689, 9.638, 14.752], [0.919, 7.586, 19.434], [3.843, 0.96, 17.103], [4.828, 6.276, 16.023], [5.104, 1.679, 15.889], [8.159, 7.588, 16.318], [9.311, 5.456, 13.013], [6.936, 2.647, 18.877], [0.702, 0.948, 15.572], [10.152, 8.972, 19.99], [3.323, 4.386, 11.875], [2.88, 7.772, 14.026], [6.074, 0.309, 14.708], [2.009, 9.177, 19.046], [0.144, 6.476, 15.254], [8.345, 9.328, 16.884], [7.611, 9.037, 18.687], [10.075, 8.33, 12.775], [0.105, 4.642, 17.645], [0.412, 0.468, 17.477], [10.001, 6.678, 11.77], [9.273, 0.847, 20.031], [10.288, 4.512, 14.425]]}, "structure_after_r2SCAN": {"cell_angstrom": [10.5, 10.5, 30.0], "elements": "O O O Si O Si O Si O O O Si Si O Si O Si O O Si O O O Si Si O O O Si Si O Si O Si O Si O Si O Si O O Si O Si O O O O Si O O O O O O O O O O Si O Si O Si O O O O O Si O Hf Hf O Hf O O O O O O Hf O Hf Hf O Hf O Hf O O O O O Hf Hf Hf O O Hf O Hf O O O O Hf Hf O O O Hf O O O Hf O O Hf O O O Hf O O O O O O Hf O Hf O O O Hf O O Hf O O Hf O O O Te Te Te O O O O Te O O O Te O O Te O O O O Te O Te", "tags": "111010011010001111101001000000111001010101100100101101010011110010001110222112122122121111221112111212121121212122121122212221212111212212121221111111111111111111111111", "positions_angstrom": [[2.385, 5.819, 9.874], [3.514, 1.651, 11.516], [4.696, 0.143, 9.81], [3.048, 6.274, 8.477], [5.494, 5.438, 9.388], [3.704, 4.766, 6.012], [3.866, 1.414, 7.522], [3.523, 0.139, 10.927], [1.383, 6.082, 12.28], [5.513, 8.206, 5.397], [6.453, 5.485, 11.759], [8.765, 9.824, 6.33], [5.03, 0.634, 8.339], [2.208, 0.648, 5.573], [4.034, 8.19, 12.795], [1.623, 9.879, 15.328], [5.597, 7.011, 9.007], [8.174, 9.834, 11.499], [8.509, 1.475, 9.86], [8.962, 6.721, 6.521], [5.64, 7.88, 12.909], [8.94, 5.704, 7.801], [10.147, 10.12, 5.485], [2.752, 5.816, 11.44], [7.987, 1.631, 8.316], [7.657, 6.452, 5.55], [0.04, 3.918, 8.958], [5.44, 9.821, 7.448], [5.764, 9.775, 5.84], [8.961, 4.293, 8.597], [3.826, 9.638, 12.126], [8.682, 8.923, 12.755], [0.84, 1.543, 8.982], [3.611, 1.467, 5.922], [2.461, 5.691, 5.409], [6.506, 7.109, 11.801], [8.666, 0.412, 7.52], [0.385, 2.112, 12.679], [1.766, 6.825, 7.656], [0.992, 10.44, 9.084], [6.324, 6.992, 7.594], [7.895, 4.369, 9.864], [3.765, 3.122, 10.908], [6.371, 1.542, 8.389], [6.106, 6.777, 5.989], [9.855, 3.008, 13.582], [8.414, 3.063, 7.667], [5.112, 5.533, 5.586], [2.211, 10.143, 10.104], [1.471, 6.856, 6.047], [6.318, 7.704, 10.276], [10.145, 9.876, 9.792], [4.819, 0.511, 5.245], [5.689, 5.208, 16.981], [8.879, 8.308, 6.926], [5.388, 3.258, 10.628], [3.632, 4.993, 7.632], [3.628, 3.132, 5.599], [3.721, 7.063, 11.635], [0.781, 3.02, 11.333], [9.213, 0.316, 10.748], [8.022, 7.451, 12.294], [1.202, 9.896, 5.992], [1.726, 8.403, 5.512], [6.356, 4.552, 10.422], [1.096, 9.805, 7.596], [4.09, 7.516, 8.675], [7.354, 10.024, 5.513], [1.594, 1.587, 13.566], [2.718, 3.207, 9.64], [1.098, 2.946, 9.744], [10.402, 6.494, 5.779], [5.203, 9.832, 24.488], [10.46, 9.827, 24.5], [6.35, 1.079, 24.922], [4.546, 9.917, 20.776], [2.806, 4.584, 21.314], [1.424, 2.827, 23.104], [5.957, 8.034, 17.551], [6.675, 6.331, 23.103], [6.346, 4.582, 24.917], [8.306, 8.084, 21.077], [5.199, 6.329, 24.487], [9.206, 2.827, 22.917], [6.197, 4.282, 18.75], [2.541, 1.079, 23.386], [7.595, 10.496, 16.562], [1.93, 7.916, 15.693], [3.301, 1.711, 16.07], [9.275, 6.102, 20.751], [1.427, 9.829, 23.105], [9.201, 6.331, 22.916], [2.574, 1.105, 21.32], [10.348, 4.287, 20.466], [5.21, 4.214, 20.52], [2.536, 8.078, 23.382], [9.864, 6.262, 17.173], [3.922, 2.691, 20.814], [8.358, 9.52, 14.164], [3.91, 1.084, 24.861], [1.566, 0.894, 19.552], [1.103, 8.073, 24.915], [4.447, 6.171, 20.817], [6.346, 8.079, 24.919], [3.142, 6.163, 19.322], [7.981, 4.646, 21.313], [9.164, 1.08, 24.879], [6.823, 8.073, 19.41], [5.2, 2.829, 24.49], [3.496, 7.18, 16.675], [3.949, 6.326, 22.898], [0.549, 7.971, 17.317], [2.537, 4.577, 23.383], [3.955, 9.84, 22.9], [2.322, 2.812, 19.366], [6.681, 9.832, 23.108], [8.842, 2.845, 20.659], [6.069, 9.869, 19.468], [3.906, 4.58, 24.856], [10.458, 2.825, 24.5], [1.421, 6.326, 23.1], [8.706, 6.364, 18.848], [9.161, 8.08, 24.873], [7.791, 4.58, 23.399], [1.103, 4.576, 24.918], [5.428, 7.994, 20.982], [3.953, 2.827, 22.899], [4.867, 2.636, 18.402], [3.907, 8.081, 24.851], [8.02, 1.036, 21.291], [9.211, 10.024, 20.723], [6.093, 6.162, 19.502], [10.455, 6.325, 24.499], [11.193, 6.702, 20.249], [9.16, 4.578, 24.873], [9.21, 9.837, 22.917], [1.613, 4.723, 19.555], [1.107, 1.076, 24.92], [2.871, 8.084, 21.184], [7.795, 1.08, 23.402], [5.184, 1.257, 21.034], [6.68, 2.829, 23.109], [7.79, 8.08, 23.4], [10.068, 0.894, 11.974], [9.285, 4.748, 15.81], [5.388, 9.94, 14.971], [1.881, 8.069, 19.549], [4.787, 1.137, 17.249], [5.341, 6.908, 16.243], [5.984, 1.94, 16.041], [8.55, 7.776, 16.436], [9.492, 5.546, 13.202], [7.827, 3.25, 19.014], [1.467, 1.202, 15.763], [11.158, 9.487, 20.241], [3.393, 4.394, 11.867], [3.153, 7.873, 14.06], [6.856, 0.501, 14.853], [3.188, 10.1, 19.278], [0.618, 6.517, 15.16], [9.2, 9.434, 16.927], [8.669, 9.346, 18.777], [10.246, 8.316, 12.585], [0.841, 5.105, 17.787], [1.197, 0.702, 17.604], [10.102, 6.585, 11.792], [10.156, 1.326, 20.071], [10.626, 4.621, 14.54]]}, "run_times": ["melt and quench of 2 cells with the learned potential PET-MAD, 64 runs (168 atoms): 2,813 to 6,024 s each on 4 vCPUs (AMD EPYC, Intel Xeon).", "r²SCAN relaxation, 128 runs (168 atoms): 122 to 810 s each on 16 vCPUs (AMD EPYC, Intel Xeon).", "HSE06 single point, 4 runs (168 atoms): 427 to 714 s each on 16 vCPUs (AMD EPYC, Intel Xeon)."]}